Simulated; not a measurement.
{"formula": "K3AmO4", "space_group": "P2/c", "property": "Bader charges", "method": {"name": "r²SCAN, with Bader's analysis of the density", "program": "our DFT code", "known_error": "In our tests on over 100 crystals, our DFT code's and VASP's mean charges of an element differed by 0.01 e in the median, and by about 0.3 e at most, in perchlorates, where our DFT code's match a calculation with all the electrons."}, "notes": ["A Bader charge is not an oxidation state: in a salt it's usually smaller, and in an alloy it also counts how the atoms share the space.", "Our own script averages the atoms' charges, and gives any maximum of the density on a bond between two like atoms of a non-metal or metalloid to those atoms.", "The values leave out spin–orbit coupling.", "The remaining notes are on the crystal's structure and ground state.", "Nearly all the compounds of Am from which the hull is built are copies of like elements' compounds, so a missing competing phase is likelier than usual.", "A partly filled 5f shell has several states in r²SCAN, and a calculation can end in one that is up to 0.1 eV per atom above the lowest, with another gap and another ranking of the magnetic orders. In our tests against measurement, r²SCAN bound trivalent americium too weakly, by about 0.8 eV for each Am atom, and tetravalent by 0.4. So it can make americium divalent where it really isn't.", "r²SCAN puts the filled 5f levels of americium too high and the empty ones too low, so the real gap may be much wider than r²SCAN's, as it was by 1.5 to 2 eV in our tests of three dioxides.", "r²SCAN can choose the wrong magnetic order, or give one to a crystal that really has none."], "caution": "The crystal's structure or ground state is in some doubt; see the notes after the results.", "values": {"mean_charges_e": {"K": 0.82, "Am": 2.35, "O": -1.21}, "mean_basin_volumes_Å3": {"K": 19.8, "Am": 15.3, "O": 16.5}}, "structure": {"cell": {"a": 6.525, "b": 7.412, "c": 6.172, "beta": 109.32}, "sites": [["K", "2e", 0, 0.1205, 0.25], ["K", "2e", 0, 0.6302, 0.25], ["K", "2f", 0.5, 0.3858, 0.25], ["Am", "2f", 0.5, 0.886, 0.25], ["O", "4g", 0.2937, 0.3102, 0.5619], ["O", "4g", 0.3174, 0.09, 0.0062]], "relaxed_in": "r²SCAN", "starting_structure": "a guess, made by putting other elements into another crystal's structure, with its cell estimated from like compounds, by learned potentials and a fit to DFT's volumes"}, "ground_state": {"method": "r²SCAN", "program": "our DFT code", "energy_above_hull_meV_per_atom": 0, "magnetic_order": "ferromagnetic", "kind_of_order_is_decided_in_this_method": false}, "notes_on_the_results": {"notes": ["The remaining notes are on the crystal's structure and ground state.", "The ground state's moments on americium are the spins alone, without the orbital moments that spin–orbit coupling brings. The real moments on americium, and their order, may be quite different, or they may vanish.", "The magnetic order is undecided, since the lowest states are too close to rank with confidence."]}, "run_times": {"this_property": ["Our DFT code, r²SCAN single point with Bader charges (16 atoms, 144 k-points, spin-polarised): 53 s on 16 vCPUs (Intel Xeon)."]}}